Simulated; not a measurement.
{"formula": "BaMg2P2", "space_group": "P-3m1", "property": "point defect", "of": {"defect": "P vacancy"}, "method": {"name": "HSE06 supercell at one k-point, with the atoms held where r²SCAN+rVV10 left them after a search in PBEsol, and corrected for its size", "program": "VASP 6.6.1, with our DFT code for the band gap and the permittivities, and pydefect 0.10.1 for the correction", "known_error": "Seven anion vacancies' levels were 0.5 eV from measured ones on average."}, "notes": ["Charges from +3 to +1 were calculated, in a supercell of 50 atoms whose images lie 10.7 Å apart. There, at one mean-value k-point, away from Γ, VASP relaxed six defect structures with PBEsol, and then, with r²SCAN+rVV10, the best at each charge that the defect held. A relaxation stops, often at its first step in the second functional, once it is predicted to gain under 4 meV more in the first or 8 meV in the second, and that gain is counted. One that runs out of steps may have up to 50 meV left. The size correction (after Kumagai and Oba) uses a static permittivity of 13.3 to 15.6 by axis.", "A shallow level's depth isn't the hybrid's own, since the model takes its mass and permittivity from the study in r²SCAN.", "The remaining notes are on the crystal's structure and ground state.", "The gap in r²SCAN+rVV10 is typically 20 to 30% too narrow, by our tests."], "caution": "Some of these results are doubtful; see the notes after them.", "values": {"host_band_gap_eV": 1.79, "stable_charges": [3, 2, 1, 0], "further_charges_may_be_stable": true, "transition_levels": [{"charges": "+3/+2", "above_valence_band_eV": 0.12, "below_conduction_band_eV": 1.67}, {"charges": "+2/+1", "above_valence_band_eV": 0.6, "below_conduction_band_eV": 1.19}, {"charges": "+1/0", "above_valence_band_eV": 1.76, "below_conduction_band_eV": 0.03, "kind": "shallow donor"}]}, "structure": {"cell": {"a": 4.354, "c": 7.581}, "sites": [["Ba", "1a", 0, 0, 0], ["Mg", "2d", "1/3", "2/3", 0.3772], ["P", "2d", "1/3", "2/3", 0.7231]], "relaxed_in": "r²SCAN+rVV10", "starting_structure": "a calculated one from the Materials Project"}, "ground_state": {"method": "r²SCAN+rVV10", "program": "our DFT code", "energy_above_hull_meV_per_atom": 0, "magnetic_order": "none"}, "notes_on_the_results": {"notes": ["VASP then ran HSE06 on three of the defect's structures and on the perfect cell, with the atoms held. Those are the states that were stable in r²SCAN or might become so, and the hybrid hasn't tested any other charge. The valence-band top is the perfect cell's highest level, moved by r²SCAN's step from its k-point to the true top, and the gap of 1.8 eV is HSE06's by our DFT code.", "As the Fermi level rises through the gap, the defect's charge goes from +3 to +2, then +1, then 0. (+3/+2) lies 0.12 eV above the valence-band top and 1.67 eV below the conduction-band bottom. (+2/+1) lies 0.60 eV above the valence-band top and 1.19 eV below the conduction-band bottom. (+1/0) is shallow: no supercell had that charge, and a hydrogen-like model with a calculated band mass of 0.41 free-electron masses binds it by roughly 0.028 eV. No negative state was found to be stable in the gap.", "Counting from the valence-band top, the study from r²SCAN+rVV10's energies, in the same gap, has (+3/+2) at 0.03 eV; (+2/+1) at 0.62 eV; (+1/0) shallow, about 0.028 eV from the conduction-band bottom by a hydrogen-like model.", "At a charge of +3, its 4 nearest Mg (at first 2.63 Å away) move by 0.2 to 0.6 Å outwards. At a charge of +2, with one unpaired electron and 51% of the atoms' spin on three Ba, one Mg and two P, its 4 nearest Mg (at first 2.63 Å away) move by up to 0.3 Å outwards. At a charge of +1, its 4 nearest Mg (at first 2.63 Å away) move about 0.05 Å outwards.", "No run was made at a charge of 0, so a deeper state there isn't ruled out. No run was made at a negative charge, since the search stops where PBEsol shows no level of the defect's own for more electrons, so such a state isn't ruled out. That near the valence-band top, and at so high a charge, (+3/+2) may not lie in the gap at all, given the error of the correction for the cell's size. No search was made for a distortion that traps its electron on the host's atoms, and one so light is taken to stay free."]}, "run_times": {"this_property": ["Our DFT code, r²SCAN single point, 2 runs (5 atoms): 5 s (81 k-points) and 7 s (375 k-points) on 4 vCPUs (AMD EPYC).", "Our DFT code, r²SCAN single point with band energies, 4 runs (5 atoms): from 4 s (81 k-points, bands at 12 k-points) to 7 s (81 k-points, bands at 68 k-points) on 4 vCPUs (AMD EPYC), summing to 23 s.", "Our DFT code, HSE06 single point (5 atoms, 144 k-points): 18 s on 16 vCPUs (AMD EPYC).", "Our DFT code, r²SCAN DFPT Γ-point phonons, permittivity and Born charges with their ground state (5 atoms, 144 k-points, further k-points of its own for the field's response): 20 s on 16 vCPUs (AMD EPYC).", "pydefect, finite-size charge corrections, 12 runs: 2 to 3 s each on 4 vCPUs, summing to 29 s.", "Its runs, timed or not, include those on the perfect crystal, and the semilocal search for the defect's structures."]}}